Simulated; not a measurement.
{"formula": "CsRbSiOSeS", "space_group": "C2/m", "property": "orbital make-up of the electronic states", "method": {"name": "r²SCAN+rVV10, with Löwdin's projections of the states", "program": "our DFT code", "known_error": "In our tests on 61 crystals, our DFT code and VASP agreed within 0.05 eV on a centre and 1 point on a share nine times in ten, but another choice of orbitals often changes a share by 10 to 60% of itself, and typically moves a centre by 0.1 eV, or by 0.3 for an early metal's d and 0.7 for a metal's p."}, "notes": ["Our DFT code projects the states on free atoms' orbitals, made orthogonal by Löwdin's method, and our own script averages over energy, so counts and shares are approximate.", "A shell's centre is the mean energy of the middle 80% of its filled states, over all its element's atoms, and its marks are the means around their 10% and 90% points. Its count includes its share of the bonds, so a formally empty shell has one too.", "Energies are from the valence-band top, and states are counted down to −12 eV, or −17 for Cs 5p and Rb 4p. A shell may have gaps between its marks, so its centre is a mean and needn't be a level. Weight in a distant band can pull a mark far out, and the centre too.", "The shares of the highest filled and the lowest empty state are means over any states that are degenerate with them. Those within 0.3 eV can differ, since a flatter band nearby can outweigh that state.", "The empty d shell of Cs isn't projected on, so the other atoms' shares take in part of that weight.", "These states are calculated without spin–orbit coupling, which would split Cs 5p, Rb 4p and Se 4p.", "The remaining notes are on the crystal's structure and ground state.", "The gap in r²SCAN+rVV10 is typically 20 to 30% too narrow, by our tests."], "caution": "Some of these results are doubtful; see the notes after them.", "structure": {"cell": {"a": 14.121, "b": 6.905, "c": 9.563, "beta": 129.8}, "sites": [["Cs", "4i", 0.0654, 0, 0.3009], ["Rb", "4i", 0.3207, 0, 0.2191], ["Si", "4i", 0.4019, 0, 0.8447], ["O", "4g", 0, 0.3278, 0], ["Se", "4i", 0.2215, 0, 0.7848], ["S", "4i", 0.39, 0, 0.6177]], "relaxed_in": "r²SCAN+rVV10", "starting_structure": "a calculated one from the Open Quantum Materials Database"}, "values": {"filled_shells": {"Cs 5p": {"electrons_per_atom": 6.0, "centre_eV": -7.5, "lower_mark_eV": -7.7, "upper_mark_eV": -7.0}, "Rb 4p": {"electrons_per_atom": 6.0, "centre_eV": -10.19, "lower_mark_eV": -10.3, "upper_mark_eV": -10.1}, "Si 3p": {"electrons_per_atom": 1.5, "centre_eV": -5.11, "lower_mark_eV": -11.5, "upper_mark_eV": -1.3}, "O 2p": {"electrons_per_atom": 5.1, "centre_eV": -4.21, "lower_mark_eV": -6.9, "upper_mark_eV": -2.0}, "Se 4p": {"electrons_per_atom": 5.0, "centre_eV": -0.9, "lower_mark_eV": -3.4, "upper_mark_eV": -0.1}, "S 3p": {"electrons_per_atom": 5.0, "centre_eV": -1.23, "lower_mark_eV": -3.9, "upper_mark_eV": -0.2}}, "shares_within_0.3_eV_of_the_valence_band_top_percent": {"Se 4p": 63, "S 3p": 30, "O 2p": 3, "the rest": 4}, "shares_within_0.3_eV_of_the_conduction_band_bottom_percent": {"Se 4p": 5, "S 3p": 2, "Si 3p": 1, "the rest": 92}, "shares_of_the_highest_filled_state_percent": {"Se 4p": 65, "S 3p": 30, "O 2p": 3, "the rest": 2}, "shares_of_the_lowest_empty_state_percent": {"Se 4p": 3, "S 3p": 1, "Si 3p": 1, "the rest": 95}}, "ground_state": {"method": "r²SCAN+rVV10", "program": "our DFT code", "energy_above_hull_meV_per_atom": 61, "magnetic_order": "none"}, "notes_on_the_results": {"notes": ["What a shell has below the lowest energy that is counted, as in the 2s bands of N, O and F, is left out, so its count can be short. That limit may run through a band here, so the marks and centres of Si 3p may depend on it.", "The highest energy at which Cs 5p holds most of the states is −7.27 eV, with no empty range between that and the next filled states. The highest energy at which Rb 4p holds most of the states is −10.02 eV, and the next band begins 2.20 eV above that.", "The rest of the states lies in shells that aren't named, such as most elements' outer s, or in no orbital, as between the atoms. At the conduction-band bottom it is so large that the named shells are a poor description. Most metals' empty p shells aren't projected on, so their neighbours' counts and shares take in part of that weight."]}, "run_times": {"this_property": ["Our DFT code, r²SCAN+rVV10 single point with density of states (12 atoms, 5×5×5 k-mesh, 10×10×10 k-mesh for the density of states): 49 s on 16 vCPUs (AMD EPYC)."]}}